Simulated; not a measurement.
{"formula": "RbBr", "space_group": "Fm-3m", "property": "the optical frequencies, with the atoms that move in each", "method": {"name": "lattice dynamics at Γ, starting from the crystal as relaxed in vdW-DF3-opt2", "program": "VASP 6.6.1", "run_in": "vdW-DF3-opt2", "as_run": ["VASP calculated the vibrations at Γ from displacements in vdW-DF3-opt2, for the relaxed crystal."], "in_general": "The harmonic frequencies at the zone centre of the primitive cell are calculated in the ground state's own method and magnetic order, for a metal or an insulator. They leave out the longitudinal shift, anharmonicity and the rest of the zone, so they can't show that a crystal is stable. Against 15 or more crystals' measurements, r²SCAN's and HSE06's highest frequency was typically 2 or 3% off, more if soft. Our DFT code gives the force constants, or VASP the forces on displaced atoms, from which our own scripts take them. The scripts impose the crystal's symmetry and the acoustic sum rule, and find the modes."}, "notes": ["VASP calculated the vibrations at Γ from displacements in vdW-DF3-opt2, for the relaxed crystal."], "values": {"lowest_optical_vibration_at_Γ_in_cm⁻¹": 94, "highest_vibration_at_Γ_without_the_longitudinal_shift_in_cm⁻¹": 94}, "structure": {"cell": {"a": 6.834}, "sites": [["Rb", "4a", 0, 0, 0], ["Br", "4b", 0.5, 0.5, 0.5]], "relaxed_in": "vdW-DF3-opt2", "starting_structure": "a measured one from the Crystallography Open Database"}, "notes_on_the_results": {"notes": ["Optical vibrations at Γ in cm⁻¹: 94 (×3). Its kinetic energy is 52% Br and 48% Rb. In a polar crystal these are the transverse frequencies.", "Each element's frequency in cm⁻¹, if one of its atoms moved in every primitive cell, all in step, with the other atoms held, as a root mean square over sites and directions: Rb 66 and Br 68. The root mean square of all the frequencies at Γ, with the three acoustic ones as zero, is 67 cm⁻¹."]}, "run_times": {"this_calculation": ["VASP, vdW-DF3-opt2 forces in one displaced cell for Γ phonons, 2 runs (2 atoms, 5×5×5 k-mesh): 24 to 31 s each on 16 vCPUs (Intel Xeon)."]}}